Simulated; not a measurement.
{"formula": "Ta2Mo3", "space_group": "P4/mmm", "property": "electric field gradients and quadrupole couplings", "method": {"name": "r²SCAN", "program": "dft", "known_error": "In our tests on 74 crystals, 83 quadrupole couplings of various elements lay typically 10% from the measured ones, and within 25% four times in five, though small ones can be far off."}, "notes": ["The gradients are for atoms at rest. Vzz is the tensor's principal value of largest size. A coupling is the size of eQVzz/h, for the isotope's tabulated quadrupole moment Q (Stone, IAEA, INDC(NDS)-0833, 2021). A site's number counts its element's sites in the structure's order.", "Spin–orbit coupling is left out, which can move the gradients at and beside Ta. In our tests it moved some heavy elements' by next to nothing, and Bi's in Bi₂Se₃ by over half."], "caution": "Some of these results are doubtful; see the notes after them.", "structure": {"cell": {"a": 3.202, "c": 16.038}, "sites": [["Ta", "2g", 0, 0, 0.1986], ["Ta", "2g", 0, 0, 0.3993], ["Mo", "1a", 0, 0, 0], ["Mo", "1d", 0.5, 0.5, 0.5], ["Mo", "2h", 0.5, 0.5, 0.0963], ["Mo", "2h", 0.5, 0.5, 0.2981]], "relaxed_in": "r²SCAN", "starting_structure": "a calculated one from the Alexandria database"}, "values": {"sites": {"Ta1": {"Vzz_1e21_V_per_m2": 1.93, "asymmetry": 0.0, "isotope": "181Ta", "quadrupole_coupling_size_MHz": 148, "highest_NQR_line_MHz": 31.7}, "Ta2": {"Vzz_1e21_V_per_m2": null}, "Mo1": {"Vzz_1e21_V_per_m2": -1.74, "asymmetry": 0.0, "Vzz_axis": "along c", "isotope": "95Mo", "quadrupole_coupling_size_MHz": 0.926, "highest_NQR_line_MHz": 0.278}, "Mo2": {"Vzz_1e21_V_per_m2": 0.03}, "Mo3": {"Vzz_1e21_V_per_m2": -0.83, "asymmetry": 0.0, "Vzz_axis": "along c", "isotope": "95Mo", "quadrupole_coupling_size_MHz": 0.441, "highest_NQR_line_MHz": 0.132}, "Mo4": {"Vzz_1e21_V_per_m2": 0.89, "asymmetry": 0.0, "Vzz_axis": "along c", "isotope": "95Mo", "quadrupole_coupling_size_MHz": 0.472, "highest_NQR_line_MHz": 0.141}}}, "ground_state": {"method": "r²SCAN", "program": "dft", "energy_above_hull_meV_per_atom": 21, "magnetic_order": "none"}, "notes_on_the_results": {"notes": ["In 10²¹ V/m², Vzz comes out as +0.07 (asymmetry 0.00) at Ta2. That isn't given as a value, since it changes much with the k-points.", "At Mo1, a coarser mesh of k-points changes the gradient by 11%.", "At Mo4, a coarser mesh of k-points changes the gradient by 5%.", "By Löwdin's projections, Mo1's d orbitals hold 5.22 electrons, and dxy + dx²−y² − (dxz + dyz)/2 − dz² is −0.01, with z along the axis of Vzz; Mo3's d orbitals hold 5.30 electrons, and dxy + dx²−y² − (dxz + dyz)/2 − dz² is −0.01, with z along the axis of Vzz; Mo4's d orbitals hold 5.41 electrons, and dxy + dx²−y² − (dxz + dyz)/2 − dz² is 0.00, with z along the axis of Vzz. These counts move charge from anions to cations, so they compare only between sites with like neighbours, and to about 0.03 electron. A positive imbalance makes Vzz more positive, but uneven p orbitals, which aren't counted, often outweigh it.", "At Ta1, a coarser mesh of k-points may change the gradient by up to a quarter, or by 0.04 × 10²¹ V/m² where it is small.", "At Mo2 the asymmetry comes out as 0.00, with Vzz along c, and 95Mo's coupling and highest NQR line as 0.016 and 0.005 MHz. Only Vzz is given as a value, and it shows only that the gradient is near zero, since in a metal so small a one may be mostly the k-mesh's noise.", "The remaining notes are on the crystal's structure and ground state.", "The crystal lies 21 meV per atom above another structure of this formula, one from Alexandria in space group I4/mmm."]}, "run_times": {"this_property": ["r²SCAN single point with electric field gradients (10 atoms, 2,400 k-points): 16 s on 16 vCPUs (AMD EPYC).", "r²SCAN single point with electric field gradients (10 atoms, 1,176 k-points): 26 s on 4 vCPUs (AMD EPYC).", "r²SCAN single point (10 atoms, 512 k-points): 21 s on 4 vCPUs (AMD EPYC).", "Together these used 7.4 vCPU-minutes."]}}